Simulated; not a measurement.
{"formula": "Sr3Sn2O7", "space_group": "Cmcm", "property": "a calculation that gave no result", "of": {"calculation": "a search for hops corrected by DFT", "settings": {"ion": "Sr", "by": "vacancy", "directions": 1}}, "method": {"name": "a search for hops corrected by DFT, for the crystal as relaxed in r²SCAN", "program": "UPET 0.3.1, and the DFT code"}, "notes": ["The remaining notes are on the crystal's structure and ground state.", "The gap in r²SCAN is typically 20 to 30% too narrow, by our tests."], "structure": {"cell": {"a": 20.539, "b": 5.798, "c": 5.722}, "sites": [["Sr", "4c", 0, 0.2468, 0.25], ["Sr", "8g", 0.1868, 0.2387, 0.25], ["Sn", "8g", 0.0985, 0.7489, 0.25], ["O", "4c", 0, 0.6836, 0.25], ["O", "8e", 0.0843, 0, 0], ["O", "8e", 0.3898, 0, 0], ["O", "8g", 0.197, 0.8036, 0.25]], "relaxed_in": "r²SCAN", "starting_structure": "a calculated one from the Materials Project"}, "ground_state": {"method": "r²SCAN", "program": "dft", "energy_above_hull_meV_per_atom": 1, "magnetic_order": "none"}, "notes_on_the_results": {"notes": ["No barrier is given for Sr by vacancies, since one candidate hop's saddle wasn't reached or wasn't sought, and the learned potential's rough energy halfway along it leaves open that this hop gives a lower path. The search ran in the learned potential PET-MAD, in a supercell of 96 atoms that repeats every 8.1 Å, with the crystal's lattice held. The vacancy is made by removing Sr²⁺, against a uniform background charge. In PET-MAD the perfect supercell is slightly unstable: relaxed from small random shifts, its atoms end up to 0.22 Å from their sites, and its energy falls by 1.5 meV per atom, or 0.14 eV in all. The hops are those of the distorted supercell, with one of each kind standing for the rest. As the potential relaxes it in this supercell, without DFT, the vacancy is lowest at Sr2. It is 0.31 eV higher at Sr1. Energies are counted from the vacancy's lowest form, and the potential's values, in the same supercell, are in brackets. Those values and all of the potential's other figures below come from structures that the potential relaxed and DFT didn't. The vacancy's hop calculated in r²SCAN is one from Sr2 to Sr2, of 3.87 Å, with its saddle at 1.13 eV (1.10). The potential's own energies, on structures that it relaxed and DFT didn't, give 1.10 eV in this supercell. Taken as they stand, DFT's give a path along c at 1.13 eV. That figure fails a check, so it may be far off, and doesn't count as a value. In the supercell the potential has 1.14 eV for the saddle that limits its own easiest path, and on the same structures, with no atom moved, a second potential, PET-OMat, has 1.10 eV."]}, "run_times": {"this_calculation": ["The learned potential PET-MAD, relaxations and nudged elastic bands for a vacancy's hops, then single points of the smaller cell in PET-OMat (95 atoms, at least 8 paths, minima and saddles relaxed again with 287 atoms): 54 min on 16 vCPUs (AMD EPYC).", "The learned potential PET-MAD, finite-difference Hessian to precondition DFT's steps, 2 runs (95 atoms): 87 to 89 s each on 4 vCPUs (Intel Xeon).", "r²SCAN single point, 4 runs (95 atoms, 1 k-point, charged cell): 45 to 90 s each on 4 vCPUs, summing to 4.4 min.", "Together these used 15 vCPU-hours."]}}